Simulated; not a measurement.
{"material": "amorphous Sn₄₅Zn₄₀W₁₅ oxide", "nominal_atomic_percent": {"O": 63.64, "Sn": 16.36, "W": 5.45, "Zn": 14.55}, "how_its_cells_were_made": "The learned potential PET-MAD-S 1.6 cooled 6 melts of about 100 atoms (starting temperature 3200 to 3600 K) at 70 to 78 K/ps, with its pressure corrected to DFT's, to 45% of their starting temperature, and then to 300 K in a few ps. VASP, in r²SCAN+rVV10 without spin, then relaxed each glass's atoms and volume at 0 K. Springs kept the hot anions from pairing. So fast a quench leaves more disorder than a real glass has, and the composition may really crystallise or unmix.", "cell": "Number 1 of 6. One cell's values scatter about the glass's.", "atoms_in_the_cell": {"O": 61, "Sn": 16, "W": 5, "Zn": 14}, "structure": {"method": "A learned potential's quench, last relaxed in r²SCAN+rVV10 by our DFT code.", "cubic_cell_side_angstrom": 10.605, "positions_angstrom": {"O": [[5.36, 2.8, 8.54], [4.38, 7.54, 5.39], [1.92, 1.58, 10.07], [5.47, 9.1, 0.46], [8.21, 9.23, 9.23], [7.65, 10.1, 1.88], [4.36, 3.62, 0.46], [4.29, 0.23, 8.75], [1.11, 3.8, 0.51], [0.02, 3.64, 7.97], [5.21, 5.4, 7.64], [10.19, 5.91, 0.37], [7.53, 7.08, 0.92], [6.35, 8.08, 3.73], [5.27, 0.16, 3.45], [7.68, 4.62, 2.54], [6.4, 2.11, 2.23], [9.03, 0.87, 6.9], [7.9, 3.58, 7.62], [8.16, 6.3, 8.84], [0.1, 0.66, 4.92], [1.16, 7.08, 2.34], [10.23, 9.18, 6.97], [9.12, 6.99, 3.65], [2.55, 4.56, 2.53], [9.19, 1.6, 9.57], [7.81, 1.09, 4.47], [3.25, 1.92, 6.94], [1.66, 3.39, 5.24], [7.61, 9.31, 5.91], [1.09, 8.22, 5.3], [1.89, 2.03, 2.76], [9.68, 8.55, 1.14], [2.77, 8.79, 10.46], [0.13, 7.26, 8.78], [6.68, 0.71, 7.9], [10.54, 4.7, 2.87], [2.37, 9.16, 7.47], [2.15, 6.6, 7.25], [0.46, 9.85, 9.85], [2.46, 6.19, 0.4], [4.97, 10.43, 6.12], [3.8, 0.83, 1.28], [6.56, 0.87, 10.38], [4.16, 2.48, 3.81], [7.48, 3.75, 10.55], [6.99, 5.36, 5.09], [3.65, 8.78, 2.63], [4.06, 4.95, 4.88], [9.29, 9.46, 3.76], [4.98, 6.2, 2.27], [1.01, 0.8, 7.75], [0.91, 9.91, 2.31], [9.67, 1.89, 2.05], [10.06, 6.15, 6.33], [2.86, 10.31, 4.69], [5.45, 8.29, 8.17], [9.38, 3.4, 4.86], [2.56, 4.33, 8.7], [5.78, 2.46, 5.96], [5.15, 6.19, 10.22]], "Sn": [[4.43, 4.47, 9.27], [5.46, 6.29, 4.2], [7.29, 2.32, 9.11], [8.84, 5.13, 4.12], [5.82, 0.27, 1.53], [2.34, 10.39, 9.19], [7.99, 8.24, 2.52], [4.72, 9.23, 4.46], [8.06, 2.9, 1.64], [4.08, 7.56, 0.91], [1.4, 10.31, 6.08], [2.76, 2.63, 0.94], [9.72, 10.5, 8.55], [9.0, 7.51, 10.16], [2.66, 0.06, 2.73], [6.14, 9.81, 9.22]], "W": [[4.92, 1.3, 7.13], [0.9, 5.47, 1.52], [2.99, 3.74, 4.08], [8.73, 10.46, 5.29], [0.56, 7.41, 6.9]], "Zn": [[9.64, 10.56, 1.87], [6.34, 6.67, 8.56], [9.26, 5.0, 8.08], [6.45, 5.45, 1.04], [1.7, 5.97, 9.21], [0.09, 2.35, 3.74], [9.43, 2.73, 6.63], [0.29, 2.64, 9.67], [6.34, 4.24, 6.6], [6.04, 1.86, 4.14], [3.83, 7.78, 7.26], [1.05, 8.65, 0.77], [0.24, 8.24, 3.56], [1.82, 3.21, 7.28]]}}, "density": {"method": "The volume that VASP's r²SCAN+rVV10 gave after the learned potential's quench.", "known_error": "It was 4% from the measured density (root mean square) in 45 oxide glasses and dense films.", "g_per_cm3": 6.56}, "thermal_conductivity": {"method": "Calculated by the harmonic theory of Allen and Feldman, in r²SCAN+rVV10 without spin, by our plane-wave PAW DFT code. That relaxed the cell's atoms again at its volume, to 0.003 eV/Å, and found its force constants by perturbation theory, at 500 eV and Γ. They were interpolated to 4×4×4 wavevectors, with the long-ranged forces of the Born charges. A mode's diffusivity sums its couplings to the others by the heat flux, and we gave that sum's delta function a Gaussian's standard deviation of 1 meV, which is four spacings of the lower half of the modes. The modes have Bose–Einstein statistics, and the structure is frozen at every temperature. Anharmonicity, the long free paths of sound waves, any electrons' heat and a film's interfaces are left out.", "known_error": "It usually reads low, and it failed its check on films. For about 55 bulk oxide glasses at room temperature, it gave a median 0.8 of the measured value, and 0.65 to 1.1 for eight in ten. About a quarter of those were measured as diffusivities, which we multiplied by our own heat capacities. For 19 oxide and nitride films the median was 0.8 too, but that range was 0.5 to 1.6, and it predicted the changes between one laboratory's films no better than assuming none. In–Zn and In–Ga–Zn oxides read 0.45 to 0.75, and no oxide of Hf or Zr could be checked. Other temperatures are nearly unchecked, and the cold values can be much lower still, as Si₃N₄'s was at 100 K.", "at_300_k_w_per_m_k": 0.738, "along_x_y_and_z_at_300_k_w_per_m_k": [0.79, 0.741, 0.682], "by_temperature_w_per_m_k": {"100 K": 0.421, "150 K": 0.552, "200 K": 0.638, "250 K": 0.697, "300 K": 0.738, "400 K": 0.788, "500 K": 0.816, "600 K": 0.832}}, "dielectric_response": {"method": "Perturbation theory in r²SCAN+rVV10 by our DFT code, on a shifted 2×2×2 mesh, with the ions' part from the harmonic modes at Γ. One soft mode can dominate that part in a cell.", "known_error": "These weren't themselves checked against measurements. In 356 oxide cells both constants were a median 2% above those of a method in VASP, whose static constant erred by about 25% against measured oxides. That one was 1.6 to 1.8 times too high for five of nine films with much La or Zr, and only 0.4 to 0.6 of the four highest measured constants, those of Nb₂O₅, SrTa₂O₆, LaLuO₃ and a bismuth borate.", "electronic_dielectric_constant": 4.29, "static_dielectric_constant": 15.7, "mean_born_charges_e": {"O": -2.07, "Sn": 4.12, "W": 5.59, "Zn": 2.33}}, "run_times": ["r²SCAN+rVV10 relaxation, perturbation theory with a field and Allen–Feldman sums in our DFT code (96 atoms): 533 s on 16 vCPUs (AMD EPYC)."]}